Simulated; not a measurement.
{"formula": "Sr(AsF6)2", "space_group": "I-42d", "property": "spin–orbit splittings at the band edges", "method": {"name": "r²SCAN with spin–orbit coupling", "program": "dft", "known_error": "In our tests on 11 semiconductors with no atom heavier than tellurium, r²SCAN's split-off energies were typically 5% under the measured ones (in Carrier and Wei, arXiv:cond-mat/0403409), while its gaps are usually too narrow, and its spin splittings have had only one test against measurement (Sakano et al., arXiv:1205.3005)."}, "notes": ["The bands, and so the gap, were made self-consistent with spin–orbit coupling, with no atom moved.", "Coordinates of k are in the reciprocal axes of the conventional cell.", "The remaining notes are on the crystal's structure and ground state.", "The gap of a halide in r²SCAN is typically 25 to 35% too narrow, by our tests."], "structure": {"cell": {"a": 7.994, "c": 16.248}, "sites": [["Sr", "4a", 0, 0, 0], ["As", "8c", 0, 0, 0.2202], ["F", "16e", 0.0506, 0.1398, 0.8601], ["F", "16e", 0.0553, 0.1456, 0.7087], ["F", "16e", 0.0756, 0.2075, 0.2169]], "relaxed_in": "r²SCAN", "starting_structure": "a guess, made by putting other elements into another crystal's structure, and relaxing or resizing it with learned potentials"}, "values": {"r²SCAN_gap_without_the_coupling_eV": 6.68, "r²SCAN_gap_with_the_coupling_eV": 6.68, "valence_top_at": "near k = (0.44, 0, 0.56)", "conduction_bottom_at": "Γ", "valence_spin_splitting_meV": 0, "valence_spin_splitting_coefficient_α_eV_Å": "under 0.05", "conduction_spin_splitting_meV": 0, "conduction_spin_splitting_coefficient_α_eV_Å": "under 0.05"}, "ground_state": {"method": "r²SCAN", "program": "dft", "energy_above_hull_meV_per_atom": 0, "magnetic_order": "none"}, "notes_on_the_results": {"notes": ["Without the coupling, neither edge is a threefold level that lies clear of the other bands, so no split-off energy is given.", "Spins at the valence edge: the band's two branches lie within 1 meV of each other. Near the zone-boundary point k = (0.5, 0, 0.5) they have no splitting that is linear in k, or one with a coefficient under 0.05 eV Å. The fit gives about 0.007, which is too small to be resolved here.", "Spins at the conduction edge: the band's two branches lie within 1 meV of each other. Near Γ they have no splitting that is linear in k, or one with a coefficient under 0.05 eV Å."]}, "run_times": {"this_property": ["r²SCAN+SOC single point with band energies (30 atoms, 16 k-points, with a search for the band edges over many further k-points): 2.0 min on 16 vCPUs (AMD EPYC)."]}}